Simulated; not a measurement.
{"formula": "CsNaTe", "space_group": "P4/nmm", "property": "Seebeck coefficient against doping and temperature", "of": {"carriers": "holes"}, "method": {"name": "Boltzmann equation at a constant relaxation time, on r²SCAN's bands with spin–orbit coupling and without rVV10", "program": "The DFT code and BoltzTraP2 26.3.1", "known_error": "In our only tests with gaps over 1 eV in r²SCAN, on three oxides and TiCoSb, whose gaps reach 2.2 eV, it fell short of all 14 measured coefficients, typically by a third. Our checks add no k-points between the lines that a note describes, so a value can occasionally be off by several times what they show, above all where many bands cross near an edge, as in a supercell."}, "notes": ["Each mass is that of one parabolic band with as many holes and the same conductivity or Seebeck coefficient.", "The values without an axis are for grains of all orientations side by side.", "While one sign of carrier conducts, the coefficient depends on how the relaxation time changes with energy, and not on its length. The second set of values has scattering in proportion to the density of states, which in doped crystals missed measurements by more, nearly always falling short, and sometimes had the wrong sign.", "Doping only moves the Fermi level in the static crystal's bands, which is crude at 10²¹ per cm³. Phonon drag and polarons are left out, and whether the crystal can be so doped or so heated isn't calculated.", "The remaining notes are on the crystal's structure and ground state.", "The gap in r²SCAN+rVV10 is typically 20 to 30% too narrow, by our tests.", "With spin–orbit coupling a gap in r²SCAN+rVV10 is usually too narrow, so it needn't be nearer the real one than the gap without."], "caution": "Some of these results are doubtful; see the notes after them.", "values": {"net_doping_per_cm3": [1e+18, 1e+19, 1e+20, 1e+21], "seebeck_coefficient_microvolt_per_K": {"300 K": [496, 300, 123, 44], "600 K": [602, 405, 218, 107], "900 K": [689, 492, 300, 150]}, "seebeck_coefficient_with_scattering_by_density_of_states_microvolt_per_K": {"300 K": [438, 243, 69, -60], "600 K": [530, 332, 140, -15], "900 K": [596, 398, 203, 33]}, "seebeck_coefficient_by_axis_microvolt_per_K": {"a": {"300 K": [497, 302, 126, 47], "600 K": [606, 409, 222, 110], "900 K": [693, 496, 304, 153]}, "c": {"300 K": [482, 286, 101, -15], "600 K": [563, 366, 172, 38], "900 K": [637, 439, 245, 99]}}, "conductivity_over_relaxation_time_1e18_per_ohm_m_s": {"300 K": [0.028, 0.27, 2.4, 7.6], "600 K": [0.017, 0.17, 1.5, 7.8], "900 K": [0.011, 0.11, 1.0, 7.0]}, "conductivity_over_relaxation_time_by_axis_1e18_per_ohm_m_s": {"a": {"300 K": [0.037, 0.37, 3.2, 11], "600 K": [0.024, 0.23, 2.1, 11], "900 K": [0.015, 0.15, 1.4, 10]}, "c": {"300 K": [0.0087, 0.085, 0.68, 0.89], "600 K": [0.0044, 0.043, 0.36, 1.1], "900 K": [0.0022, 0.022, 0.2, 0.95]}}, "fermi_level_below_the_valence_band_top_eV": {"300 K": [-0.09, -0.02, 0.06, 0.2], "600 K": [-0.24, -0.12, 0.0, 0.17], "900 K": [-0.44, -0.26, -0.08, 0.13]}, "conductivity_mass_in_electron_masses": {"300 K": [1.0, 1.0, 1.2, 3.7], "600 K": [1.6, 1.7, 1.9, 3.6], "900 K": [2.6, 2.6, 2.8, 4.0]}, "seebeck_mass_in_electron_masses": {"300 K": [1.0, 1.0, 1.0, 1.5], "600 K": [1.2, 1.2, 1.2, 1.9], "900 K": [1.5, 1.5, 1.6, 2.0]}, "highest_power_factor_over_relaxation_time_1e10_W_per_m_K2_s": {"300 K": 3.8, "600 K": 8.9, "900 K": 16}, "doping_at_that_power_factor_per_cm3": {"300 K": 6e+19, "600 K": 1e+21, "900 K": 1e+21}, "seebeck_coefficient_at_that_power_factor_microvolt_per_K": {"300 K": 161, "600 K": 107, "900 K": 150}, "gap_of_these_bands_eV": 2.44}, "structure": {"origin_choice": 2, "cell": {"a": 5.278, "c": 8.508}, "sites": [["Cs", "2c", 0.25, 0.25, 0.3449], ["Na", "2a", 0.75, 0.25, 0], ["Te", "2c", 0.25, 0.25, 0.7998]], "relaxed_in": "r²SCAN+rVV10", "starting_structure": "a calculated one from the Materials Project"}, "ground_state": {"method": "r²SCAN+rVV10", "program": "dft", "energy_above_hull_meV_per_atom": 0, "magnetic_order": "none"}, "notes_on_the_results": {"notes": ["The bands have a gap of 2.44 eV, against a gap of 2.68 eV without spin–orbit coupling.", "Within 0.3 eV of their top, the valence bands have maxima at Z (one valley) and at Γ (one valley, 0.23 eV lower). Valleys with a barrier of under 15 meV between them count as one. Where two bands cross, the interpolation can make the crossing look like a valley.", "The sums count the calculated bands' states within 1.2 eV of the band edges, with BoltzTraP2's limit on the Fermi function's argument (fd._FD_XMAX) set to 60. For the second set, our script finds the mean squared velocity at each energy in bins of 0.005 meV, on up to eight randomly shifted k-meshes.", "BoltzTraP2 interpolated the bands from 164 k-points that symmetry leaves distinct, and misses further points near the edges by about 1 meV. The crystal's lattice planes lie up to 8.5 Å apart, so each k-point near a band edge was put on a line of 12 across the zone, at right angles to those planes. As a check, the sums were repeated with lines of half as many, and with a Fourier series that is smoother from one line to the next, each time with other random shifts. That changes the given tables of Seebeck coefficients and conductivities by 2% or less, with a coefficient's size taken as at least 86 μV/K and at most 500.", "The highest power factor is sought among the dopings of 10¹⁷ to 10²¹ per cm³ that give the coefficient the carriers' own sign, and leave the Fermi level within 0.5 eV of the gap. At 600 and 900 K it is still rising at one of those limits.", "The remaining notes are on the crystal's structure and ground state.", "Learned potentials relaxed some other structures of this formula and put them higher, and DFT didn't calculate them, so one may still be lower."]}, "run_times": {"this_property": ["r²SCAN single point, 2 runs (6 atoms): 7 s (36 k-points) and 8 s (150 k-points) on 4 vCPUs (AMD EPYC).", "r²SCAN single point with band energies, 2 runs (6 atoms, 36 k-points): 8 s (bands at 12 k-points) and 12 s (bands at 46 k-points) on 4 vCPUs (AMD EPYC).", "r²SCAN+SOC single point with band energies, 3 runs (6 atoms, 36 k-points): from 9 s (bands at 24 k-points) to 10 s (bands at 25 k-points) on 16 vCPUs (AMD EPYC), summing to 28 s.", "r²SCAN+SOC single point with band energies (6 atoms, 36 k-points, bands at 102 k-points): 2.7 min on 4 vCPUs (Intel Xeon).", "BoltzTraP2, band interpolation and Boltzmann transport, 3 runs (6 atoms, 8 bands): from 11 s to 13 s (both of those: 164 irreducible k-points) on 4 vCPUs (AMD EPYC), summing to 35 s.", "BoltzTraP2, band interpolation and search for valleys (6 atoms, 8 bands, 68 irreducible k-points): 2 s on 4 vCPUs (AMD EPYC).", "Together these used 23 vCPU-minutes."]}}